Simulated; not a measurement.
{"formula": "KNaRhO3", "space_group": "C2/m", "property": "magnetic ground state among collinear orders", "method": {"name": "r²SCAN", "program": "dft", "known_error": "On oxides and halides that come out as metals without a U in our tests, it told rightly whether a magnet has a net moment or is an antiferromagnet in 25 of 44, and gave moments to 32 of 38 that have no magnetic order. Its competing phases and elements may have used any of our builds. Put on one zero, their energies agreed within 0.13 meV per atom in nine of ten, but about one magnetic run in fifty ended in another state."}, "notes": ["The moments are spins alone, and a site's is that within a sphere whose radius is about 0.4 of its atom's shortest bond. That holds only a third to three quarters of a 4d or 5d ion's spin.", "A label such as O1 counts that element's sites, in the structure's order.", "Without a U, r²SCAN can turn an insulating oxide or halide with moments into a metal.", "r²SCAN can give a metal moments that are too large, or that the real one lacks, and can choose the wrong order."], "caution": "Some of these results are doubtful; see the notes after them.", "values": {"magnetic_order": "ferromagnetic", "kind_of_order_is_decided_in_this_method": false, "net_moment_μB_per_formula_unit": 1.0, "magnetisation_T": 0.16, "site_moments_μB": {"Rh": 0.49, "O1": 0.11, "O2": 0.13}, "spin_polarisation_at_fermi_level_percent": -100, "whole_band_gap_of_the_insulating_spin_eV": 1.84, "list_of_orders": [{"order": "parallel spins", "energy_meV_per_magnetic_atom": 0}, {"order": "spins opposed in none of the Rh–Rh pairs at 3.17 Å, none at 3.18 Å and all at 5.95 Å", "energy_meV_per_magnetic_atom": 0.1}, {"order": "spins opposed in half of the Rh–Rh pairs at 3.17 Å, 1/4 at 3.18 Å and all at 5.95 Å", "energy_meV_per_magnetic_atom": 37}, {"order": "spins opposed in all of the Rh–Rh pairs at 3.17 Å, none at 3.18 Å and all at 5.95 Å", "energy_meV_per_magnetic_atom": 38}]}, "structure": {"cell": {"a": 5.531, "b": 9.481, "c": 5.954, "beta": 106.36}, "sites": [["K", "4g", 0, 0.3428, 0], ["Na", "2a", 0, 0, 0], ["Na", "2d", 0, 0.5, 0.5], ["Rh", "4h", 0, 0.1669, 0.5], ["O", "4i", 0.1751, 0, 0.6912], ["O", "8j", 0.2446, 0.3175, 0.6834]], "relaxed_in": "r²SCAN", "starting_structure": "a calculated one from the Open Quantum Materials Database"}, "ground_state": {"method": "r²SCAN", "program": "dft", "energy_above_hull_meV_per_atom": 20}, "notes_on_the_results": {"notes": ["By their coarse meshes of k-points, the list's energies can be several meV off.", "The polarisation is averaged over about 0.1 eV, and is negative since it favours the minority spin.", "The magnetic order is undecided, since the lowest states are too close to rank with confidence. One of them has opposed spins and no net moment, and the values are for another.", "This is the lowest state found from 14 collinear starts. The list's distances and energies, per Rh, are from rougher runs with fewer k-points, on the structure relaxed from parallel spins. With the full k-points, and relaxed only where that promised a gain, the best other state lies within 0.1 meV per Rh of it. The list leaves out further states, from +41 up.", "It is a half-metal, with its gap in the majority spin.", "The ground state leaves out spin–orbit coupling, which is strong on Rh, and can change or remove the moments, and with them the order and any gap."]}}